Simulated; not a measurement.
{"formula": "Zr4TiAl3", "space_group": "Pmma", "property": "electric field gradients and quadrupole couplings", "method": {"name": "r²SCAN", "program": "dft", "known_error": "In our tests on 74 crystals, none a known magnet or with a U, 83 quadrupole couplings lay typically 10% from the measured ones, but small ones can be far off, and in four salts with nearly degenerate d orbitals Fe's Mössbauer splittings were mostly 1.6 to 3 times too large."}, "notes": ["The gradients are for atoms at rest. Vzz is the tensor's principal value of largest size. A coupling is the size of eQVzz/h, for the isotope's tabulated quadrupole moment Q (Stone, IAEA, INDC(NDS)-0833, 2021). A site's number counts its element's sites in the structure's order.", "The gradients are those of the magnetic state, whose order, uneven filling of the orbitals or slight distortion can give a site a gradient or an asymmetry that the structure's symmetry forbids. Where it makes a site's atoms differ, the largest is given. An NQR line leaves out the hyperfine field of that order, which would split it.", "The remaining notes are on the crystal's structure and ground state.", "r²SCAN can give a metal moments that are too large, or that the real one lacks, and can choose the wrong order."], "caution": "Some of these results are doubtful; see the notes after them.", "values": {"sites": {"Zr1": {"Vzz_1e21_V_per_m2": 2.64, "asymmetry": 0.14, "isotope": "91Zr", "quadrupole_coupling_size_MHz": 11.2, "highest_NQR_line_MHz": 3.36}, "Zr2": {"Vzz_1e21_V_per_m2": 3.07, "asymmetry": 0.92, "isotope": "91Zr", "quadrupole_coupling_size_MHz": 13.1, "highest_NQR_line_MHz": 3.5}, "Ti": {"Vzz_1e21_V_per_m2": -0.52, "asymmetry": 0.36, "isotope": "49Ti", "quadrupole_coupling_size_MHz": 3.09, "highest_NQR_line_MHz": 0.653}, "Al1": {"Vzz_1e21_V_per_m2": 2.31, "asymmetry": 0.15, "Vzz_axis": "towards a neighbouring Al", "isotope": "27Al", "quadrupole_coupling_size_MHz": 8.19, "highest_NQR_line_MHz": 2.45}, "Al2": {"Vzz_1e21_V_per_m2": 1.57, "asymmetry": 0.05, "Vzz_axis": "along b (towards a neighbouring Al)", "isotope": "27Al", "quadrupole_coupling_size_MHz": 5.57, "highest_NQR_line_MHz": 1.67}, "Al3": {"Vzz_1e21_V_per_m2": -1.53, "asymmetry": 0.88, "Vzz_axis": "along c", "isotope": "27Al", "quadrupole_coupling_size_MHz": 5.42, "highest_NQR_line_MHz": 1.46}}}, "structure": {"cell": {"a": 9.857, "b": 6.248, "c": 5.11}, "sites": [["Zr", "4g", 0, 0.2509, 0], ["Zr", "4k", 0.25, 0.2517, 0.379], ["Ti", "2c", 0, 0, 0.5], ["Al", "2d", 0, 0.5, 0.5], ["Al", "2e", 0.25, 0, 0.8634], ["Al", "2f", 0.25, 0.5, 0.8662]], "relaxed_in": "r²SCAN", "starting_structure": "a calculated one from the Alexandria database"}, "ground_state": {"method": "r²SCAN", "program": "dft", "energy_above_hull_meV_per_atom": 95, "magnetic_order": "antiferromagnetic"}, "notes_on_the_results": {"notes": ["By Löwdin's projections, Al1's p orbital along the axis of Vzz holds 0.70 electrons, and the two across it 0.89 each on average; Al2's p orbital along the axis of Vzz holds 0.74 electrons, and the two across it 0.89 each on average; Al3's p orbital along the axis of Vzz holds 0.87 electrons, and the two across it 0.76 each on average. These counts move charge from anions to cations, so they compare only between sites with like neighbours, and to about 0.03 electron. In our tests an imbalance of under 0.2 electron followed the gradient poorly.", "At Zr1, Zr2 and Ti, a coarser mesh of k-points may change the gradient by up to a quarter, or by 0.04 × 10²¹ V/m² where it is small.", "Where the asymmetry is near 1, Vzz's sign and axis say little."]}, "run_times": {"this_property": ["r²SCAN single point with electric field gradients, 2 runs (32 atoms, spin-polarised): 37 s (96 k-points) and 56 s (168 k-points) on 16 vCPUs (AMD EPYC).", "r²SCAN single point (32 atoms, 144 k-points, spin-polarised): 78 s on 16 vCPUs (AMD EPYC).", "Together these used 46 vCPU-minutes."]}}